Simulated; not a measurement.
{"formula": "CrNi7", "space_group": "Fm-3m", "property": "orbital make-up of the electronic states", "method": {"name": "r²SCAN, with Löwdin's projections of the states", "program": "our DFT code", "known_error": "In our tests on 61 crystals, our DFT code and VASP agreed within 0.05 eV on a centre and 1 point on a share nine times in ten, but another choice of orbitals often changes a share by 10 to 60% of itself, and typically moves a centre by 0.1 eV, or by 0.3 for an early metal's d and 0.7 for a metal's p."}, "notes": ["Our DFT code projects the states on free atoms' orbitals, made orthogonal by Löwdin's method, and our own script averages over energy, so counts and shares are approximate.", "A shell's centre is the mean energy of the middle 80% of its filled states, over all its element's atoms, and its marks are the means around their 10% and 90% points. Its count includes its share of the bonds, so a formally empty shell has one too.", "Energies are from the Fermi level, and states are counted down to −12 eV, or −17 for Cr 3d. A shell may have gaps between its marks, so its centre is a mean and needn't be a level. Weight in a distant band can pull a mark far out, and the centre too.", "Densities of states are of both spins, and are converged to about 5%, except beside narrow peaks and in dips. Those at the Fermi level are averaged over about 0.1 eV, so beside a steep edge they take in its tail.", "The rest of the states lies in shells that aren't named, such as most elements' outer s, or in no orbital, as between the atoms. Most metals' empty p shells aren't projected on, so their neighbours' counts and shares take in part of that weight.", "The remaining notes are on the crystal's structure and ground state.", "r²SCAN puts the magnetic metals Cr, Fe and Co too low in energy beside many of their compounds, so one that has been made can seem unstable, most of all where that element is among its competing phases.", "r²SCAN can give a metal moments that are too large, or that the real one lacks, and can choose the wrong order."], "values": {"filled_shells": {"Cr 3d": {"electrons_per_atom": 5.2, "centre_eV": -2.07, "lower_mark_eV": -4.7, "upper_mark_eV": -0.3}, "Ni 3d": {"electrons_per_atom": 8.8, "centre_eV": -2.28, "lower_mark_eV": -4.2, "upper_mark_eV": -0.7}}, "states_at_the_fermi_level_per_eV_per_atom": 1.26, "mean_states_per_eV_per_atom_in_ranges_from_the_fermi_level": {"−1.5 to 0 eV": 1.82, "−0.3 to 0 eV": 1.24, "0 to 0.3 eV": 1.18, "0 to 1.5 eV": 0.6}, "shares_at_the_fermi_level_percent": {"Ni 3d": 78, "Cr 3d": 16, "the rest": 6}, "states_at_the_fermi_level_per_eV_per_atom_of_its_element": {"Cr 3d": 1.64, "Ni 3d": 1.12}}, "structure": {"cell": {"a": 7.018}, "sites": [["Cr", "4a", 0, 0, 0], ["Ni", "4b", 0.5, 0.5, 0.5], ["Ni", "24d", 0, 0.25, 0.25]], "relaxed_in": "r²SCAN", "starting_structure": "a calculated one from the Alexandria database"}, "ground_state": {"method": "r²SCAN", "program": "our DFT code", "energy_above_hull_meV_per_atom": 37, "magnetic_order": "ferromagnetic"}, "notes_on_the_results": {"notes": ["Within 1.5 eV of the Fermi level the density of states, per eV and atom and averaged over about 0.1 eV, is highest (2.58) at the lower end of that range. Within 1.5 eV of the Fermi level it is lowest (0.17) at +1.25 eV."]}, "run_times": {"this_property": ["Our DFT code, r²SCAN single point with density of states (8 atoms, 9×9×9 k-mesh, 16×16×16 k-mesh for the density of states, spin-polarised): 23 s on 16 vCPUs (AMD EPYC)."]}}